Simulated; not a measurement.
{"formula": "La4RuAu", "space_group": "C2/c", "property": "magnetic ground state among collinear orders", "method": {"name": "r²SCAN", "program": "dft", "known_error": "On metals with no moment on V to Ni or in an f shell in our tests, it told rightly whether a magnet has a net moment or is an antiferromagnet in 4 of 7, gave moments to 7 of 18 that have no magnetic order, and made weak magnets' moments several times too large. Its competing phases and elements may have used any of our builds. Put on one zero, their energies agreed within 0.13 meV per atom in nine of ten, but about one magnetic run in fifty ended in another state."}, "notes": ["The moments are spins alone, and a site's is that within a sphere whose radius is about 0.4 of its atom's shortest bond.", "The values with spin–orbit coupling rest on a further run, with no atom moved and the spins started along c. All the others leave it out.", "The polarisation is averaged over about 0.1 eV."], "caution": "Some of these results are doubtful; see the notes after them.", "values": {"magnetic_order": "ferromagnetic", "kind_of_order_is_decided_in_this_method": false, "net_moment_μB_per_formula_unit": 0.27, "magnetisation_T": 0.017, "site_moments_μB": {"Ru": 0.04}, "spin_polarisation_at_fermi_level_percent": 1, "with_spin_orbit": {"net_spin_moment_μB_per_formula_unit": 0.23}, "without_it_on_the_same_k_points": {"net_spin_moment_μB_per_formula_unit": 0.24}, "list_of_orders": [{"order": "parallel spins", "energy_meV_per_magnetic_atom": -6.2}, {"order": "no moments", "energy_meV_per_magnetic_atom": 0}]}, "structure": {"cell": {"a": 8.758, "b": 12.897, "c": 6.548, "beta": 104.07}, "sites": [["La", "8f", 0.1075, 0.1646, 0.0282], ["La", "8f", 0.1959, 0.4181, 0.4277], ["Ru", "4e", 0, 0.9995, 0.25], ["Au", "4e", 0, 0.6259, 0.25]], "relaxed_in": "r²SCAN", "starting_structure": "a calculated one from the Alexandria database"}, "ground_state": {"method": "r²SCAN", "program": "dft", "energy_above_hull_meV_per_atom": 42}, "notes_on_the_results": {"notes": ["By their coarse meshes of k-points, the list's energies can be several meV off.", "The magnetic order is undecided, since the lowest states are too close to rank with confidence. The values are for one of them. DFT often gives a metal weak moments that the real one lacks, so this one's may not be real.", "No state is clearly lower than this one, of those found from seven collinear starts. The list's distances and energies, per Ru, are from rougher runs with fewer k-points, on the structure relaxed from parallel spins. With the full k-points, and relaxed only where that promised a gain, the best other state lies 3.6 meV per Ru higher. Most of the moment lies outside the spheres of the atoms that count as magnetic, so these energies aren't couplings between those atoms' spins. One rougher run, whose opposed spins are slight within the atomic spheres, ended 1.6 meV per Ru below parallel spins, and isn't counted among the other states."]}}